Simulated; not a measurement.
{"formula": "CsVP2S7", "space_group": "C2", "property": "lattice thermal conductivity", "of": {"temperature_K": 600}, "method": {"name": "the phonons' Boltzmann equation with three-phonon, four-phonon and isotope scattering but none by spins, and wave-like tunnelling between branches, on forces from r²SCAN", "program": "The DFT code, phono3py 4.13 and FourPhonon 1.3, with our own scripts for the force constants", "known_error": "In our tests near 300 K, some in PBEsol, crystals that were too anharmonic for this method or had imaginary modes came out at 0.3 to 4 times the measured value."}, "notes": ["The forces are those of the antiferromagnetic state that was calculated, at 0 K. Heat that the spins carry is left out, and so is their scattering of phonons. That scattering would lower the lattice's part, above all where the spins are disordered. In our test at 300 K, MnF₂, MnO and MnTe, and NiO and Fe₂O₃ with a U, came out at 0.7 to 1.4 times their measured conductivities, but Cr₂O₃ at 3.4 times.", "An element's sites are numbered in the order in which the structure lists them.", "Wavevectors q are in the reciprocal axes of the conventional cell.", "The remaining notes are on the crystal's structure and ground state.", "r²SCAN can choose the wrong magnetic order, or give one to a crystal that really has none."], "caution": "Some of these results are doubtful; see the notes after them.", "structure": {"cell": {"a": 8.649, "b": 9.667, "c": 6.937, "beta": 97.58}, "sites": [["Cs", "2a", 0, 0, 0], ["V", "2b", 0, 0.6051, 0.5], ["P", "4c", 0.1977, 0.2492, 0.5785], ["S", "2b", 0, 0.1166, 0.5], ["S", "4c", 0.132, 0.4215, 0.7095], ["S", "4c", 0.1614, 0.6317, 0.2326], ["S", "4c", 0.1895, 0.7666, 0.6596]], "relaxed_in": "r²SCAN", "starting_structure": "a measured one from the Crystallography Open Database"}, "values": {"conductivity_W_per_m_K": null}, "ground_state": {"method": "r²SCAN", "program": "dft", "energy_above_hull_meV_per_atom": 0, "magnetic_order": "antiferromagnetic"}, "notes_on_the_results": {"notes": ["The conductivity isn't settled, since at 600 K the calculated widths of its phonons are on average 8.4% of their frequencies, and we trust this perturbation theory only up to 8%. Without four-phonon scattering, whose calculated rates are unsure once they are so high, the mean width would be 5.2%. The fitted force constants give no imaginary phonon.", "The solution itself came to 0.47 W/(m K), as a mean over directions. That and the figures below may be far off, and count as no values. In our tests, crystals that were too anharmonic mostly came out at 0.4 to 0.9 times their measured conductivities, but CuI at 4 times. The force constants were fitted to the forces in 70 randomly displaced supercells, with Born charges found by perturbation theory with PBEsol+U, on the crystal as relaxed in that, with a U of 2.4 eV on V.", "By direction, the solution came to 0.76 W/(m K) along a, 0.47 along b and 0.20 along c, and its principal values are 0.19, 0.47 and 0.76. The lowest lies along the normal to a and b.", "The heat capacity is 1.52 MJ/(m³ K). In displacements as large as classical thermal motion's, the cubic forces are 24% of the harmonic ones. The strongest bonds set that figure, which says little of a loosely held atom. Over all the modes, most of which carry little heat, the phonons' widths are on average 8.4% of their frequencies, and would be 5.2% without four-phonon scattering. Four-phonon collisions make 31% of the scattering of those that carry the heat.", "Half of the heat is carried by phonons below 54 cm⁻¹, and nine tenths below 256, in a spectrum that reaches 622 and whose widest gap runs from 322 to 384. Half is carried by free paths of over 1.1 nm, in modes that hold 4.9% of the heat capacity. Half is carried by phonons that are faster than 1.4 km/s, and half by those that live longer than 0.74 ps. These medians follow whichever modes still carry the heat, so more scattering can raise them. Those figures are of the mean over directions. In the worst one, half of the heat is carried by modes that hold 0.36% of the heat capacity, and the carriers' velocities have a median component that way of 0.99 km/s, and their lifetimes a median of 1.6 ps. In the best, those are 4.2%, 1.2 km/s and 0.62 ps.", "By frequency, in steps of 50 cm⁻¹ from zero, the shares of the heat are 48, 16, 10, 6, 8 and 8%, with 4% above 300. By branch, counted from the lowest at each wavevector, the first 6 carry 10, 17, 14, 6, 8 and 7%, and the other 27 together 38%.", "These are the 8 modes with the largest shares of the heat on this mesh of 882 wavevectors, each with its number of equivalent wavevectors, its frequency, speed and lifetime, and their joint share: branch 3 at q = (0, 1/7, 0), ×2, 18 cm⁻¹, 3.1 km/s, 7.3 ps, 1.8%; branch 1 at q = (0, 0, 1/9), ×2, 1 cm⁻¹, 2.6 km/s, 7.8 ps, 1.6%; branch 2 at q = (1/7, 0, 0), ×2, 14 cm⁻¹, 2.4 km/s, 9.3 ps, 1.6%; branch 3 at q = (0, 1/7, 1/9), ×4, 19 cm⁻¹, 2.7 km/s, 4.2 ps, 1.5%; branch 2 at q = (0, 1/7, 0), ×2, 13 cm⁻¹, 2.3 km/s, 9.7 ps, 1.4%; branch 2 at q = (0, 1/7, 1/9), ×4, 16 cm⁻¹, 2.2 km/s, 5.3 ps, 1.3%; branch 3 at q = (0, 0, 1/9), ×2, 14 cm⁻¹, 2.1 km/s, 8.3 ps, 1.1%; branch 1 at q = (0, 1/7, 0), ×2, 6 cm⁻¹, 1.5 km/s, 17 ps, 1.1%. The modes nearest Γ also stand for the longer waves that the mesh misses, so their shares, and those of the lowest frequencies, depend on the mesh. The four-phonon rates are sampled at random, so the lifetime and share of a mode that is scattered mostly that way can be far off.", "It would be 27% higher without four-phonon scattering, the same with one isotope of each element, and 1% lower by relaxation times, which treat every collision as resisting the flow. Tunnelling between modes gives 56% of it, or 0.26 W/(m K), which is left out of the shares of the heat above. Our own correction for the longest sound waves, which phono3py's mesh samples poorly, gives 3% of the conductivity. In grains of 100 nm, whose walls scatter every phonon, it is 0.46 W/(m K), or 98% as much. That includes 0.26 W/(m K) of tunnelling, which was calculated again with the walls' scattering added to the modes' widths. Of the heat in those grains, tunnelling aside, half is carried below 57 cm⁻¹ and nine tenths below 257, and the lowest three branches carry 39%. With tunnelling, the conductivity within such a grain is 0.75 W/(m K) along a, 0.46 along b and 0.19 along c. Tunnelling isn't calculated again for the mean values without four-phonon scattering and with one isotope of each element, but is held at 0.26 W/(m K).", "By the fitted force constants, the lowest optical mode at Γ is 31 cm⁻¹, with 52% of its kinetic energy on S (24% on S4 and 16% on S2) and 40% on Cs; and the lowest mode of the waves that double the cell, at q = (0, 0, 1/2), is 14 cm⁻¹, moving the atoms mostly along b, with 62% of its kinetic energy on S (19% on S2 and 18% on S3), 18% on P and 15% on V. Under 40 cm⁻¹ the fit can be off by tens of cm⁻¹, and can hide a weak instability. A mode can be low because its atoms are heavy, so these shares needn't show which atom is held most loosely.", "At 600 K its phonons are strongly damped. Heat then also shifts their frequencies, which is left out, and can change the value by a third or more.", "A separate calculation of its harmonic spectrum, by frozen waves, found no imaginary mode at its own wavevectors.", "The remaining notes are on the crystal's structure and ground state.", "Its volume ends 5% larger than in the measured structure from which it began, which is beyond the usual error.", "Without a U, the gap in r²SCAN of a compound with moments on an open d shell can be several times too narrow."]}, "run_times": {"this_property": ["Drawing of randomly displaced supercells: 2 s on 4 vCPUs (AMD EPYC).", "r²SCAN single point, 74 runs (spin-polarised): from 27 s (66 atoms, 4 k-points) to 2.7 min (110 atoms, 2×2×2 k-mesh) on 16 vCPUs, summing to 77 min.", "PBEsol+U single point, 4 runs (22 atoms, spin-polarised): from 13 s (12 k-points, light settings) to 25 s (20 k-points) on 4 vCPUs (AMD EPYC), summing to 73 s.", "PBEsol+U single point (22 atoms, 72 k-points, spin-polarised): 20 s on 16 vCPUs (AMD EPYC).", "PBEsol+U search for the lowest filling of the orbitals, 2 runs (22 atoms, 6 k-points, spin-polarised, light settings): 10 to 47 s each on 4 vCPUs (AMD EPYC).", "PBEsol+U relaxation (22 atoms, 20 k-points, spin-polarised, 8 steps): 28 s on 16 vCPUs (AMD EPYC).", "PBEsol+U single point with band energies, 2 runs (22 atoms, 72 k-points, spin-polarised): 24 s (bands at 26 k-points) and 51 s (bands at 68 k-points) on 16 vCPUs (AMD EPYC).", "PBEsol+U DFPT permittivity and Born charges with their ground state (22 atoms, 40 k-points, further k-points of its own for the field's response, spin-polarised): 1.8 min on 16 vCPUs (AMD EPYC).", "phono3py and FourPhonon, phonon Boltzmann transport with three-phonon scattering and randomly sampled four-phonon processes, after a fit of force constants to given forces (11 atoms, 882 three-phonon q-points): 7.1 min on 16 vCPUs (Intel Xeon).", "Together these used 24 vCPU-hours."]}}